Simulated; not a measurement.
{"formula": "Ba4CeS6", "space_group": "R-3c", "property": "electric field gradients and quadrupole couplings", "method": {"name": "r²SCAN+rVV10", "program": "dft", "known_error": "In our tests on 74 crystals, 83 quadrupole couplings of various elements lay typically 10% from the measured ones, and within 25% four times in five, though small ones can be far off."}, "notes": ["The gradients are for atoms at rest. Vzz is the tensor's principal value of largest size. A coupling is the size of eQVzz/h, for the isotope's tabulated quadrupole moment Q (Stone, IAEA, INDC(NDS)-0833, 2021). A site's number counts its element's sites in the structure's order.", "Spin–orbit coupling is left out, which can move the gradients at and beside Ce. In our tests it moved some heavy elements' by next to nothing, and Bi's in Bi₂Se₃ by over half.", "The remaining notes are on the crystal's structure and ground state.", "r²SCAN leaves the 4f electron of trivalent Ce at the Fermi level, which can make an insulator a metal. A partly filled 4f shell has several states in r²SCAN, and a calculation can end in one that is up to 0.1 eV per atom above the lowest.", "The gap in r²SCAN+rVV10 is typically 20 to 30% too narrow, by our tests."], "caution": "The crystal's structure or ground state is in some doubt; see the notes after the results.", "values": {"sites": {"Ba1": {"Vzz_1e21_V_per_m2": -15.4, "asymmetry": 0.0, "isotope": "137Ba", "quadrupole_coupling_size_MHz": 88.1, "highest_NQR_line_MHz": 44.0}, "Ba2": {"Vzz_1e21_V_per_m2": -4.87, "asymmetry": 0.64, "isotope": "137Ba", "quadrupole_coupling_size_MHz": 27.8, "highest_NQR_line_MHz": 14.8}, "Ce": {"Vzz_1e21_V_per_m2": -1.03, "asymmetry": 0.0}, "S": {"Vzz_1e21_V_per_m2": 1.27, "asymmetry": 0.66, "Vzz_axis": "at 89° to its shortest bond (to Ce)", "isotope": "33S", "quadrupole_coupling_size_MHz": 2.12, "highest_NQR_line_MHz": 1.14}}}, "structure": {"cell": {"a": 12.212, "c": 15.17}, "sites": [["Ba", "6a", 0, 0, 0.25], ["Ba", "18e", 0.3726, 0, 0.25], ["Ce", "6b", 0, 0, 0], ["S", "36f", 0.0276, 0.1934, 0.3953]], "relaxed_in": "r²SCAN+rVV10", "starting_structure": "a guess, made by putting other elements into another crystal's structure, and relaxing or resizing it with learned potentials"}, "ground_state": {"method": "r²SCAN+rVV10", "program": "dft", "energy_above_hull_meV_per_atom": 0, "magnetic_order": "none"}, "notes_on_the_results": {"notes": ["By Löwdin's projections, S's p orbital along the axis of Vzz holds 1.59 electrons, and the two across it 1.57 each on average. These counts move charge from anions to cations, so they compare only between sites with like neighbours, and to about 0.03 electron. In our tests an imbalance of under 0.2 electron followed the gradient poorly.", "The remaining notes are on the crystal's structure and ground state.", "Its Ce comes out tetravalent, with no moment, which is doubtful in a compound without N, O, F or Cl: in our tests Ce was trivalent in all 30 such compounds that had a gap and a measured structure, though most of their formulas ask for that. So the real crystal, if it exists, may have moments on Ce, and then a narrower gap or none, whatever the method's usual error."]}, "run_times": {"this_property": ["r²SCAN+rVV10 single point with electric field gradients (22 atoms, 54 k-points): 13 s on 16 vCPUs (AMD EPYC).", "r²SCAN+rVV10 single point (22 atoms, 54 k-points): 15 s on 16 vCPUs (AMD EPYC).", "Together these used 7.5 vCPU-minutes."]}}